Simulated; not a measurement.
{"formula": "FeSi4As4", "space_group": "P1", "property": "point defect", "of": {"defect": "As vacancy", "site": ["As", "1a", 0.1617, 0.0223, 0.3142]}, "method": {"name": "DD-RSH-CAM supercell at one k-point, with the atoms held where r²SCAN left them after a search in PBEsol, and corrected for its size", "program": "VASP 6.6.1, with our DFT code for the band gap and the permittivities, and pydefect 0.10.1 for the correction"}, "notes": ["The remaining notes are on the crystal's structure and ground state.", "r²SCAN puts the magnetic metals Cr, Fe and Co too low in energy beside many of their compounds, so one that has been made can seem unstable, most of all where that element is among its competing phases.", "The gap in r²SCAN is typically 20 to 30% too narrow, by our tests."], "caution": "Some of these results are doubtful; see the notes after them.", "values": {"host_band_gap_eV": 1.33}, "structure": {"cell": {"a": 5.073, "b": 5.781, "c": 6.3, "alpha": 85.16, "beta": 68.42, "gamma": 70.17}, "sites": [["Fe", "1a", 0, 0, 0], ["Si", "1a", 0.2402, 0.3536, 0.4351], ["Si", "1a", 0.3345, 0.6206, 0.8926], ["Si", "1a", 0.6936, 0.7943, 0.2132], ["Si", "1a", 0.8551, 0.98, 0.7082], ["As", "1a", 0.1617, 0.0223, 0.3142], ["As", "1a", 0.3335, 0.2321, 0.7744], ["As", "1a", 0.6372, 0.4163, 0.1194], ["As", "1a", 0.7621, 0.6573, 0.5694]], "relaxed_in": "r²SCAN", "starting_structure": "a calculated one from the Alexandria database"}, "ground_state": {"method": "r²SCAN", "program": "our DFT code", "energy_above_hull_meV_per_atom": 82, "magnetic_order": "none"}, "notes_on_the_results": {"notes": ["Charges from +3 to −3 were calculated, in a supercell of 54 atoms whose images lie 9.8 Å apart. There, at one mean-value k-point, away from Γ, VASP relaxed 24 defect structures with PBEsol, and then, with r²SCAN, the best at each charge that the defect held. A relaxation stops, often at its first step in the second functional, once it is predicted to gain under 4 meV more in the first or 8 meV in the second, and that gain is counted. One that runs out of steps may have up to 50 meV left. The size correction (after Kumagai and Oba) uses a static permittivity of 18 to 21 by axis. Of three sites it is on the one that is lowest at a charge of +1, by 0.11 and 0.33 eV in PBEsol. Its other charges were started only there, and on another site its levels may differ. Of the four sites that As has, only three were calculated.", "VASP then ran DD-RSH-CAM on five of the defect's structures and on the perfect cell, with the atoms held. Those are the states that were stable in r²SCAN or might become so, and the hybrid hasn't tested any other charge. The valence-band top is the perfect cell's highest level, moved by r²SCAN's step from its k-point to the true top, and the gap of 1.3 eV is DD-RSH-CAM's by our DFT code. DD-RSH-CAM's share of exact exchange falls from 100% at short range to 6% at long range, which is the inverse of the crystal's electronic permittivity, and is half way between at 0.4 Å. Where a band edge is made of d levels whose shell isn't full, DD-RSH-CAM's gap can be far too wide: by 1 to 3 eV in the monoxides from MnO to NiO (Liu et al., 2020, J. Phys.: Condens. Matter 32, 015502). In our tests it is 0.7 eV too wide in TiO₂, whose shell is empty, and in LiCoO₂, whose cobalt has no moment, it is 6.5 eV where HSE06 gives 4.2.", "At a charge of −1 it was run only without spin, between two states that have spin. So a lower state there may have been missed, and the level that skips it isn't settled.", "As the Fermi level rises through the gap, the defect's charge seems to go from 0 to −2. (0/−2) isn't settled, and came out 1.25 eV above the valence-band top and 0.08 eV below the conduction-band bottom. It takes more than one electron at once (negative U), and there the charge −1 lies 0.77 eV higher. No positive state was found to be stable in the gap.", "Counting from the valence-band top, the study from r²SCAN's energies, in HSE06's gap of 1.7 eV, has (+1/0) at 0.73 eV; (0/−1) at 0.99 eV; (−1/−3) at 1.37 eV. That puts (+1/0) 1.01 eV, (0/−1) 0.76 eV and (−1/−3) 0.38 eV below HSE06's conduction-band bottom.", "At a charge of 0, with one unpaired electron and 62% of the atoms' spin on one Fe, its 3 nearest Si (at first 2.32 to 2.44 Å away) move by up to 0.6 Å inwards, and its nearest Fe (at first 2.43 Å away) moves about 0.15 Å outwards, and two Si have formed a bond of 2.66 Å. At a charge of −2, with one unpaired electron and 64% of the atoms' spin on one Fe, its 3 nearest Si (at first 2.32 to 2.44 Å away) move by up to 0.8 Å inwards, and its nearest Fe (at first 2.43 Å away) moves about 0.15 Å outwards, and 3 atoms have between them formed 2 Si–Si bonds of 2.47 to 2.54 Å.", "At a charge of 0, DD-RSH-CAM leaves a force of 1.1 eV/Å, net of any in the perfect cell, on an atom, so that state might gain up to some tenths of an eV by relaxing.", "At a charge of 0 and −2 the host's own atoms have taken moments in the hybrid, which the runs without spin lack. That can make it far too stable, so these levels and energies can't be trusted. That near the conduction-band bottom, and at so high a charge, (0/−2) may not lie in the gap at all, given the error of the correction for the cell's size.", "The study in r²SCAN has these doubts, which the hybrid hasn't tested. A separate search, for the crystal's doping limits, found this defect lower, with a formation energy at the valence-band top of 1.33 eV at a charge of +3, though perhaps on another site. So a stable charge or a level may be missing or wrong here."], "on_the_method": {"known_error": "This sort of defect wasn't checked systematically, but donors' levels deeper than 0.1 eV were 0.4 eV from measured ones on average, and anion vacancies' 0.2 eV."}}, "run_times": {"this_property": ["Our DFT code, r²SCAN DFPT permittivity and Born charges with their ground state (9 atoms, 150 k-points, further k-points of its own for the field's response): 2.7 min on 16 vCPUs (Intel Xeon).", "Our DFT code, RPA@r²SCAN dielectric matrix at one q-point with its ground state (9 atoms, 4 k-points, 674 empty bands, 150 eV screening cutoff): 23 s on 16 vCPUs (Intel Xeon).", "Our DFT code, DD-RSH-CAM single point (9 atoms, 120 k-points): 4.2 min on 16 vCPUs (Intel Xeon).", "Our DFT code, DD-RSH-CAM's screened stand-in single point with band energies (9 atoms, 120 k-points, bands at 8 k-points): 5.5 min on 16 vCPUs (Intel Xeon).", "Our DFT code, r²SCAN single point (9 atoms, 75 k-points): 14 s on 4 vCPUs (AMD EPYC).", "Our DFT code, HSE06 single point with band energies (9 atoms, 120 k-points, bands at 8 k-points): 4.3 min on 16 vCPUs (AMD EPYC).", "Our DFT code, r²SCAN single point with band energies (9 atoms, 150 k-points, bands at 4 k-points): 14 s on 4 vCPUs (AMD EPYC).", "Our DFT code, r²SCAN DFPT Γ-point phonons, permittivity and Born charges with their ground state (9 atoms, 150 k-points, further k-points of its own for the field's response): 55 s on 16 vCPUs (AMD EPYC).", "pydefect, finite-size charge corrections, 30 runs: 2 to 3 s each on 4 vCPUs, summing to 61 s.", "Its runs, timed or not, include those on the perfect crystal, and the semilocal search for the defect's structures."]}}